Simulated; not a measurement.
{"formula": "SrYAgSe3", "space_group": "Cmcm", "property": "infrared spectrum", "method": {"name": "r²SCAN+rVV10, from the harmonic vibrations at Γ and the Born charges, with the response to a field in r²SCAN", "program": "dft", "known_error": "In our tests of r²SCAN on 200 measured infrared and Raman lines of 41 crystals, half of the frequencies were within 1.6% and nine in ten within 7%, soft ones worst, but no intensity was compared with a measurement."}, "notes": ["By symmetry, the optical modes are 5Ag + 4B1g + B2g + 5B3g, seen in Raman spectra alone; 6B1u + 6B2u + 4B3u, seen in infrared spectra alone; and 2Au, seen in neither.", "Only a few kinds of bond are examined in naming a mode's motion, so it may also stretch others.", "The lines are at their harmonic, transverse frequencies. Stability away from Γ wasn't calculated. Intensities are areas, averaged over directions and for a mole of the formula as it's written. A relative one has the largest as 100, and is null where symmetry forbids the line. Brackets give the direction of the field that is absorbed. Only the main shares of the kinetic energy are given.", "The remaining notes are on the crystal's structure and ground state.", "r²SCAN+rVV10 puts Cu's and Ag's filled d levels too high, so such a compound's gap is typically 0.6 to 1.1 eV too narrow, and can close."], "caution": "Some of these results are doubtful; see the notes after them.", "structure": {"cell": {"a": 4.163, "b": 13.716, "c": 10.627}, "sites": [["Ag", "4c", 0, 0.4723, 0.25], ["Sr", "4c", 0, 0.7547, 0.25], ["Y", "4a", 0, 0, 0], ["Se", "4c", 0, 0.0892, 0.25], ["Se", "8f", 0, 0.3584, 0.0548]], "relaxed_in": "r²SCAN+rVV10", "starting_structure": "a calculated one, made by putting other elements into a structure from the Materials Project or the Crystallography Open Database and relaxing it with the learned potential PET-OMat"}, "values": {"infrared_active_lines": 16, "strongest_line_cm-1": 136, "its_intensity_km_per_mol": 451, "total_intensity_km_per_mol": 1394, "highest_polar_longitudinal_frequency_cm-1": 221, "lines": [{"frequency_cm-1": 43, "symmetry": "B1u (∥ c)", "relative_intensity": 3, "raman_active": false, "kinetic_energy": "Sr 40%, Se 32%, Y 22%"}, {"frequency_cm-1": 50, "symmetry": "B1g", "relative_intensity": null, "raman_active": true, "kinetic_energy": "Ag 63%, Se 21%, Sr 16%"}, {"frequency_cm-1": 56, "symmetry": "Ag", "relative_intensity": null, "raman_active": true, "kinetic_energy": "Ag 52%, Se 31%, Sr 17%"}, {"frequency_cm-1": 60, "symmetry": "Au", "relative_intensity": null, "raman_active": false, "kinetic_energy": "Se 63%, Y 37%"}, {"frequency_cm-1": 63, "symmetry": "B3u (∥ a)", "relative_intensity": 0, "raman_active": false, "kinetic_energy": "Ag 52%, Se 37%"}, {"frequency_cm-1": 66, "symmetry": "B3g", "relative_intensity": null, "raman_active": true, "kinetic_energy": "Ag 38%, Se 34%, Sr 28%"}, {"frequency_cm-1": 79, "symmetry": "B3g", "relative_intensity": null, "raman_active": true, "kinetic_energy": "Sr 59%, Ag 32%"}, {"frequency_cm-1": 82, "symmetry": "B1u (∥ c)", "relative_intensity": 6, "raman_active": false, "kinetic_energy": "Se 49%, Ag 25%"}, {"frequency_cm-1": 84, "symmetry": "B2u (∥ b)", "relative_intensity": 0, "raman_active": false, "kinetic_energy": "Ag 46%, Se 36%, Y 16%"}, {"frequency_cm-1": 89, "symmetry": "B1g", "relative_intensity": null, "raman_active": true, "kinetic_energy": "Sr 61%, Se 22%, Ag 17%"}, {"frequency_cm-1": 92, "symmetry": "B1u (∥ c)", "relative_intensity": 19, "raman_active": false, "kinetic_energy": "Se 34%, Sr 31%, Y 20%"}, {"frequency_cm-1": 99, "symmetry": "B3u (∥ a)", "relative_intensity": 0, "raman_active": false, "kinetic_energy": "Sr 73%, Y 17%"}, {"frequency_cm-1": 107, "symmetry": "Ag", "relative_intensity": null, "raman_active": true, "kinetic_energy": "Sr 72%, Ag 16%"}, {"frequency_cm-1": 116, "symmetry": "B2u (∥ b)", "relative_intensity": 42, "raman_active": false, "kinetic_energy": "Sr 68%, Se 27%"}, {"frequency_cm-1": 117, "symmetry": "B2g", "relative_intensity": null, "raman_active": true, "kinetic_energy": "Se 100%"}, {"frequency_cm-1": 125, "symmetry": "B1g", "relative_intensity": null, "raman_active": true, "kinetic_energy": "Se 78%, Sr 19%"}, {"frequency_cm-1": 129, "symmetry": "B3g", "relative_intensity": null, "raman_active": true, "kinetic_energy": "Se 91%"}, {"frequency_cm-1": 131, "symmetry": "Au", "relative_intensity": null, "raman_active": false, "kinetic_energy": "Y 63%, Se 37%"}, {"frequency_cm-1": 136, "symmetry": "B3u (∥ a)", "relative_intensity": 100, "raman_active": false, "kinetic_energy": "Y 54%, Se 38%"}, {"frequency_cm-1": 140, "symmetry": "B2u (∥ b)", "relative_intensity": 0, "raman_active": false, "kinetic_energy": "Y 62%, Se 22%"}, {"frequency_cm-1": 143, "symmetry": "B1u (∥ c)", "relative_intensity": 81, "raman_active": false, "kinetic_energy": "Y 56%, Se 40%"}, {"frequency_cm-1": 149, "symmetry": "Ag", "relative_intensity": null, "raman_active": true, "kinetic_energy": "Se 93%"}, {"frequency_cm-1": 161, "symmetry": "B3g", "relative_intensity": null, "raman_active": true, "kinetic_energy": "Se 92%"}, {"frequency_cm-1": 162, "symmetry": "B1u (∥ c)", "relative_intensity": 0, "raman_active": false, "kinetic_energy": "Se 52%, Y 39%"}, {"frequency_cm-1": 169, "symmetry": "Ag", "relative_intensity": null, "raman_active": true, "kinetic_energy": "Se 72%, Ag 25%", "motion": "stretches Ag–Se"}, {"frequency_cm-1": 169, "symmetry": "B2u (∥ b)", "relative_intensity": 11, "raman_active": false, "kinetic_energy": "Se 93%"}, {"frequency_cm-1": 173, "symmetry": "B1g", "relative_intensity": null, "raman_active": true, "kinetic_energy": "Se 79%, Ag 17%", "motion": "stretches Ag–Se"}, {"frequency_cm-1": 174, "symmetry": "B3u (∥ a)", "relative_intensity": 16, "raman_active": false, "kinetic_energy": "Se 79%, Ag 17%", "motion": "stretches Ag–Se"}, {"frequency_cm-1": 185, "symmetry": "Ag", "relative_intensity": null, "raman_active": true, "kinetic_energy": "Se 91%", "motion": "stretches Ag–Se"}, {"frequency_cm-1": 186, "symmetry": "B3g", "relative_intensity": null, "raman_active": true, "kinetic_energy": "Se 74%, Ag 25%", "motion": "stretches Ag–Se"}, {"frequency_cm-1": 188, "symmetry": "B1u (∥ c)", "relative_intensity": 0, "raman_active": false, "kinetic_energy": "Se 48%, Y 32%, Ag 19%", "motion": "stretches Ag–Se"}, {"frequency_cm-1": 192, "symmetry": "B2u (∥ b)", "relative_intensity": 23, "raman_active": false, "kinetic_energy": "Y 68%, Se 26%"}, {"frequency_cm-1": 196, "symmetry": "B2u (∥ b)", "relative_intensity": 5, "raman_active": false, "kinetic_energy": "Se 50%, Y 33%, Ag 17%", "motion": "stretches Ag–Se"}]}, "ground_state": {"method": "r²SCAN+rVV10", "program": "dft", "energy_above_hull_meV_per_atom": 9, "magnetic_order": "none"}, "notes_on_the_results": {"notes": ["The second strongest line, at 143 cm⁻¹, is 81% as strong as the strongest, so a small error could make them change places.", "The Born charges, as means over directions and each element's atoms, are 0.54 for Ag, 2.85 for Sr, 3.71 for Y and −2.37 for Se. A line's dipole needn't follow from the mean Born charges, since their principal values run from 2.53 to 4.41 for Y and from −2.89 to −1.92 for Se.", "The remaining notes are on the crystal's structure and ground state.", "The crystal lies 9 meV per atom above another structure of this formula, one from Alexandria in space group P2_1/m."]}, "run_times": {"this_property": ["r²SCAN+rVV10 finite-difference Γ-point phonons with their ground state (12 atoms, 81 k-points): 2.4 min on 16 vCPUs (Intel Xeon).", "r²SCAN DFPT permittivity and Born charges with their ground state (12 atoms, 81 k-points, further k-points of its own for the field's response): 51 s on 16 vCPUs (AMD EPYC).", "Together these used 53 vCPU-minutes."]}}